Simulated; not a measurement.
{"subject": "A step of wet etching: the Si–Sb bond of SiH₂(OH)–SbH₂, attacked in water by H₂O₂ with HCl, as an oxidant, with 3 further water molecules", "context": "The cluster is a free molecule that stands for one site of antimony-doped silicon, with no lattice to hold it. The etchant is met in the SC-2 clean. Clusters and etchants are crossed systematically, so this needn't be a workable etch, and one step's rate isn't a film's etch rate.", "cluster_smiles": "O[SiH2:1][SbH2:2]", "etchant_smiles": "[OH:3][OH:4].Cl", "numbered_atoms": "1 is the centre, 2 leaves it, and 3 or an atom like it attacks, and parts from 4. Protons on N, O, S and halogens are free to move, so the names are of the starting forms.", "total_charge": 0, "method": {"search": "A learned potential (OrbMol-v2), with a correction for the solvent that we fitted to DFT, searched at random for the complexes, intermediates and saddles, with protons passing directly or by way of the other molecules. It kept only paths on which the named etchant breaks the named bond, though a water may bind the centre too, and which leave the cluster's other bonds whole. So an attack by another of the molecules, on another bond or on a capping group may be faster. Most of that search ran on a quicker network that we taught to copy the potential, which then refined the lowest. A further search sought only a 1,2-shift, in which the oxidant's O binds one end of the bond, and the other end moves on to it as the oxidant splits. All structures are closed shells, so no path by way of radicals, or of the solid's own electrons and holes, was searched.", "structures_and_vibrations": "B3LYP-D4 in PySCF, in a C-PCM continuum of water with SMD's radii (but at least 2 Å for metals), then converged the lowest candidates, followed each saddle downhill to both its ends by relaxations in short steps, and gave the vibrations, by differences of its forces. Its basis is def2-SVP on H to F, and def2-TZVP on heavier atoms without the main groups' f functions, with diffuse functions on N, chalcogens and halogens. Every structure, vibration and energy here is from DFT or beyond. ", "energies": "Final energies are single points by PySCF, in the def2-TZVPD basis with density fitting, in SMD's continuum of water at 25 °C, with SMD18's radii for Br and I and at least 2 Å for each metal. Elements past Kr have def2's scalar-relativistic core potentials, and there is no other relativity, no spin–orbit coupling and no counterpoise correction. The second continuum is C-PCM, with 1.2 times the van der Waals radii (1.32 Å for H, and at least 2.4 Å for metals) and no surface tensions. The values in a vacuum are on the same structures. There most ions with two or more negative charges don't bind their last electrons, which only the basis holds in. CCSD(T) is a composite estimate of its basis limit in a vacuum, with ωB97M-V's solvation energy added: Hartree–Fock in quadruple zeta, MP2's correlation extrapolated from triple and quadruple zeta (both by PySCF), and Psi4's DLPNO-CCSD(T) less its local MP2 in triple zeta, with its normal cut-offs, but for a tight one on pairs and looser ones on triples. The bases are jun-cc-pV(n+d)Z for H, B to F and Al to Cl, cc-pwCVnZ for the d block, and aug-cc-pwCVnZ less its highest diffuse shell for the heavier p block, with core potentials from Cu on. The d block's outer cores and the heavier p block's d shells are correlated, and other cores are frozen. On 14 small reactions of ours, the local approximation was 0.014 eV (0.6% of their mean size) from canonical CCSD(T) on average, and at most 0.04 eV (3%), and bound every complex a little too weakly.", "charges_and_bond_orders": "Charges, Wiberg's bond orders (both in intrinsic atomic orbitals) and frontier levels are ωB97M-V's in SMD. Atoms are numbered by their lines in that point's own structure, and angles are in degrees.", "free_energies": "A free energy adds to each method's energy the zero-point and thermal terms of a rigid rotor and harmonic oscillator, with Grimme's free-rotor entropy for soft modes, at 1 mol/L. Each state is the lowest arrangement that was found for it, with no symmetry number or entropy of conformers, so values are for one bond. Changes of conformer and of hydrogen bonds, the moves of protons away from an intermediate's centre or within the reactants' and products' complexes, and a metal's uptake of water are all taken to be fast.", "barriers_and_rates": "The barrier is the largest rise in free energy along the path, from the separate reactants, their complex, or any intermediate that is reached before that rise's top. B3LYP-D4, with estimated thermal terms, judges which minima off the path are so reached. But where such a minimum seemed deep enough to raise the barrier, and its way in lay within about 30 kJ/mol of that top, ωB97M-V at 25 °C settles it for all methods. Every method's barrier is along the path that is lowest by ωB97M-V, which needn't be its own lowest. Rates are Eyring's, with no tunnelling or recrossing. The continuum is that of pure water at 25 °C at every temperature, which is a rough stand-in for a hot or concentrated bath, and its own entropy is counted in the energy. Bringing molecules together costs a gas's entropy here, so a barrier from the separate reactants probably grows too fast with temperature, by roughly 15 kJ/mol in 100 K, and these rates give no reliable activation energy."}, "known_errors": "These calculations missed their check against measurements, in every method. On 31 measured rates of molecules in water, ωB97M-V's barriers are 13 kJ/mol (17%) off on average, which is over a hundredfold in rate. It orders 49 of 53 clearly different pairs of molecules' rates rightly, but its differences are about as far off as the measured ones are large. Against 19 etch rates of Si, Ge and their compounds, each taken as one site's barrier, it's 27 kJ/mol (30%) off, and orders only 16 of 21 clear pairs rightly, so it doesn't predict selectivities. Its 22 activation energies are 30 kJ/mol (51%) too low on average. No molecule tested an oxidation, fluoride's attack on Si, or any bond of Si or Ge but Si–O, and nothing tested HfO₂, ZrO₂, a low-k film or any III–V compound but AlN. In our oxidations by peroxides, ωB97M-V is on average 14 kJ/mol (about 12% of the barrier) above CCSD(T) at 100 highest saddles whose O–O is over 1.7 Å, by up to 49, but on average level with it at 292 shorter ones. So a barrier with a long O–O is probably too high, and its choice between two mechanisms with unlike O–O lengths is unreliable. The products' complex is the lowest oxidised form that was found, which may lie further steps beyond the last saddle. In our own tests, three new searches in place of the one, with an earlier and less thorough way of following them up, moved 102 barriers by 4 kJ/mol (6%) on average, 13 of them by over 10, and by at most 26. Converging and vibrating the structures again in a triple-zeta basis on every atom moved 21 smaller cases' barriers by 1.2 kJ/mol (1.4%) on average, and by at most 4. The forces leave out the grid's response. Adding it, on a finer grid, moved 34 structures' free energies by 0.3 kJ/mol on average (0.4% of a typical barrier), and by at most 3.", "separate_reactants": {"about": "The zero of every level is the cluster alone at 1 mol/L, and the etchant together with its waters at 1 mol/L, each in the continuum. That leaves out the coming together of Cl⁻, H₃O⁺ and H₂O₂ from a dilute bath, whose free energy is +42 kJ/mol by ωB97M-V at 1 mol/L, from three waters round each.", "cluster": {"centre": "Si2", "centre's_charge": 0.86, "centre's_neighbours": [{"atoms": "Si2–Sb3", "group": "SbH₂, which leaves", "length_ang": 2.596, "bond_order": 0.99, "charge": 0.19}, {"atoms": "Si2–O1", "group": "OH", "length_ang": 1.67, "bond_order": 0.74, "charge": -0.91, "hydrogen_bonds_accepted": 0, "angle_from_the_leaving_atom": 115}, {"atoms": "Si2–H5", "group": "H", "length_ang": 1.489, "bond_order": 0.9, "charge": -0.18, "angle_from_the_leaving_atom": 109}, {"atoms": "Si2–H6", "group": "H", "length_ang": 1.483, "bond_order": 0.92, "charge": -0.16, "angle_from_the_leaving_atom": 111}], "highest_filled_eV": -8.729, "lowest_empty_eV": 1.001}, "etchant_with_its_waters": {"molecules": "H₂O₂ + Cl⁻ + H₃O⁺ + 2 H₂O", "highest_filled_eV": -9.955}}, "mechanism": "oxidation in several steps", "lowest_path_found": [{"point": "the reactants' complex", "molecules": "SbSiH₅O + H₂O₂ + Cl⁻ + H₃O⁺ + 2 H₂O", "free_energy_at_25_C_kJ_per_mol": {"ωB97M-V": 20.1, "PBE0-D3(BJ)": 14.0, "r²SCAN-D4": 15.8, "LC-ωPBE-D3(BJ)": 19.0, "ωB97M-V in C-PCM": 22.6}, "energy_without_thermal_terms_by_ωB97M-V_kJ_per_mol": -35.5, "centre": "Si2", "centre's_charge": 0.85, "centre's_neighbours": [{"atoms": "Si2–Sb3", "group": "SbH₂, which leaves", "length_ang": 2.598, "bond_order": 0.98, "charge": 0.18}, {"atoms": "Si2–O1", "group": "OH", "length_ang": 1.677, "bond_order": 0.71, "charge": -0.88, "hydrogen_bonds_accepted": 1, "angle_from_the_leaving_atom": 110}, {"atoms": "Si2–H11", "group": "H", "length_ang": 1.487, "bond_order": 0.9, "charge": -0.17, "angle_from_the_leaving_atom": 113}, {"atoms": "Si2–H12", "group": "H", "length_ang": 1.483, "bond_order": 0.93, "charge": -0.16, "angle_from_the_leaving_atom": 111}], "imaginary_modes_counted_as_real_per_cm": ["10i"]}, {"point": "saddle 1", "what": "Between the two ends of its descents, Si2–O5 forms and H21 moves from O5 to O8.", "unstable_mode_per_cm": "437i", "that_mode_mostly_changes": ["O5–H21", "O8–H21"], "free_energy_at_25_C_kJ_per_mol": {"ωB97M-V": 67.9, "PBE0-D3(BJ)": 63.1, "r²SCAN-D4": 55.6, "LC-ωPBE-D3(BJ)": 66.2, "ωB97M-V in C-PCM": 68.9}, "energy_without_thermal_terms_by_ωB97M-V_kJ_per_mol": 25.2, "centre": "Si2", "centre's_charge": 0.88, "centre's_neighbours": [{"atoms": "Si2–Sb3", "group": "SbH₂, which leaves", "length_ang": 2.622, "bond_order": 0.93, "charge": 0.15}, {"atoms": "Si2–O1", "group": "OH₂", "length_ang": 1.78, "bond_order": 0.53, "charge": -0.7, "hydrogen_bonds_accepted": 0, "angle_from_the_leaving_atom": 119}, {"atoms": "Si2–O5", "group": "O(O)", "length_ang": 1.923, "bond_order": 0.38, "charge": -0.47, "hydrogen_bonds_accepted": 1, "angle_from_the_leaving_atom": 86}, {"atoms": "Si2–H11", "group": "H", "length_ang": 1.485, "bond_order": 0.88, "charge": -0.19, "angle_from_the_leaving_atom": 125}, {"atoms": "Si2–H12", "group": "H", "length_ang": 1.52, "bond_order": 0.81, "charge": -0.25, "angle_from_the_leaving_atom": 93}], "other_changing_bonds": [{"atoms": "O5–H21", "length_ang": 1.234, "bond_order": 0.39}, {"atoms": "O8–H21", "length_ang": 1.181, "bond_order": 0.44}]}, {"point": "intermediate 1", "what": "an adduct", "molecules": "SbSiH₇O₃ + Cl⁻ + H₃O⁺ + 2 H₂O", "free_energy_at_25_C_kJ_per_mol": {"ωB97M-V": 46.1, "PBE0-D3(BJ)": 45.8, "r²SCAN-D4": 45.9, "LC-ωPBE-D3(BJ)": 45.1, "ωB97M-V in C-PCM": 51.6}, "energy_without_thermal_terms_by_ωB97M-V_kJ_per_mol": -5.2, "centre": "Si2", "centre's_charge": 0.81, "centre's_neighbours": [{"atoms": "Si2–Sb3", "group": "SbH₂, which leaves", "length_ang": 2.609, "bond_order": 0.97, "charge": 0.21}, {"atoms": "Si2–O1", "group": "OH₂", "length_ang": 2.23, "bond_order": 0.24, "charge": -0.74, "hydrogen_bonds_accepted": 0, "angle_from_the_leaving_atom": 86}, {"atoms": "Si2–O4", "group": "O(O)", "length_ang": 1.777, "bond_order": 0.55, "charge": -0.52, "hydrogen_bonds_accepted": 1, "angle_from_the_leaving_atom": 102}, {"atoms": "Si2–H11", "group": "H", "length_ang": 1.478, "bond_order": 0.9, "charge": -0.16, "angle_from_the_leaving_atom": 122}, {"atoms": "Si2–H12", "group": "H", "length_ang": 1.478, "bond_order": 0.91, "charge": -0.16, "angle_from_the_leaving_atom": 115}]}, {"point": "saddle 2", "what": "Between the two ends of its descents, Sb3–O5 forms, Si2–Sb3 breaks, O4–O5 breaks, H16 moves from O7 to O4, H17 moves from O1 to O8 and H18 moves from O9 to O7.", "unstable_mode_per_cm": "548i", "that_mode_mostly_changes": ["O4–O5", "O4–H16", "Sb3–O5", "O7–H16"], "free_energy_at_25_C_kJ_per_mol": {"ωB97M-V": 95.7, "PBE0-D3(BJ)": 78.9, "r²SCAN-D4": 45.5, "LC-ωPBE-D3(BJ)": 113.6, "ωB97M-V in C-PCM": 95.6}, "energy_without_thermal_terms_by_ωB97M-V_kJ_per_mol": 51.6, "centre": "Si2", "centre's_charge": 0.94, "centre's_neighbours": [{"atoms": "Si2–Sb3", "group": "SbH₂, which leaves", "length_ang": 2.703, "bond_order": 0.74, "charge": 0.24}, {"atoms": "Si2–O1", "group": "OH₂", "length_ang": 1.984, "bond_order": 0.35, "charge": -0.71, "hydrogen_bonds_accepted": 0, "angle_from_the_leaving_atom": 86}, {"atoms": "Si2–O5", "group": "O(O)", "length_ang": 1.707, "bond_order": 0.64, "charge": -0.59, "hydrogen_bonds_accepted": 0, "angle_from_the_leaving_atom": 76}, {"atoms": "Si2–H11", "group": "H", "length_ang": 1.478, "bond_order": 0.9, "charge": -0.18, "angle_from_the_leaving_atom": 117}, {"atoms": "Si2–H12", "group": "H", "length_ang": 1.477, "bond_order": 0.89, "charge": -0.18, "angle_from_the_leaving_atom": 125}], "other_changing_bonds": [{"atoms": "O1–H17", "length_ang": 1.026, "bond_order": 0.65}, {"atoms": "Sb3–O5", "length_ang": 2.836, "bond_order": 0.17}, {"atoms": "O4–O5", "length_ang": 1.701, "bond_order": 0.73}, {"atoms": "O4–H16", "length_ang": 1.372, "bond_order": 0.28}, {"atoms": "O7–H16", "length_ang": 1.09, "bond_order": 0.55}, {"atoms": "O7–H18", "length_ang": 1.046, "bond_order": 0.61}, {"atoms": "O8–H17", "length_ang": 1.546, "bond_order": 0.18}, {"atoms": "O9–H18", "length_ang": 1.481, "bond_order": 0.22}], "other_imaginary_modes_counted_as_real_per_cm": ["19i"]}, {"point": "the products' complex", "molecules": "SiH₄O₂ + SbH₄OCl + 3 H₂O", "free_energy_at_25_C_kJ_per_mol": {"ωB97M-V": -450.0, "PBE0-D3(BJ)": -428.9, "r²SCAN-D4": -438.1, "LC-ωPBE-D3(BJ)": -442.4, "ωB97M-V in C-PCM": -454.0}, "energy_without_thermal_terms_by_ωB97M-V_kJ_per_mol": -498.3, "centre": "Si2", "centre's_charge": 1.38, "centre's_neighbours": [{"atoms": "Si2–Sb3", "group": "SbH₂(Cl)(O), which leaves", "length_ang": 4.509, "bond_order": 0, "charge": 0.71}, {"atoms": "Si2–O1", "group": "OH", "length_ang": 1.644, "bond_order": 0.78, "charge": -0.93, "hydrogen_bonds_accepted": 0}, {"atoms": "Si2–O5", "group": "OH", "length_ang": 1.65, "bond_order": 0.76, "charge": -0.91, "hydrogen_bonds_accepted": 1}, {"atoms": "Si2–H11", "group": "H", "length_ang": 1.481, "bond_order": 0.87, "charge": -0.21}, {"atoms": "Si2–H12", "group": "H", "length_ang": 1.479, "bond_order": 0.89, "charge": -0.2}]}], "barrier": {"at_25_C_kJ_per_mol": {"ωB97M-V": 95.7, "PBE0-D3(BJ)": 78.9, "r²SCAN-D4": 55.6, "LC-ωPBE-D3(BJ)": 113.6, "ωB97M-V in C-PCM": 95.6}, "range_over_the_methods_kJ_per_mol": 58.0, "that_range_as_percent_of_ωB97M-V's_barrier": 61, "by_ωB97M-V_it_runs": "from the separate reactants to saddle 2", "its_parts_by_ωB97M-V_kJ_per_mol": {"energy_in_a_vacuum": 70.5, "the_continuum": -18.9, "zero_point_energy": -4.7, "thermal_enthalpy": 1.5, "minus_T_times_entropy": 47.3}, "the_same_rise_by_the_structures'_B3LYP-D4_kJ_per_mol": 70.8}, "rates": [{"celsius": 25, "barrier_by_ωB97M-V_kJ_per_mol": 95.7, "log10_of_the_rate_per_second_with_1_mol_per_L_of_etchant_with_its_parts_together": {"ωB97M-V": -4.0, "PBE0-D3(BJ)": -1.0, "r²SCAN-D4": 3.1, "LC-ωPBE-D3(BJ)": -7.1, "ωB97M-V in C-PCM": -4.0}}, {"celsius": 80, "barrier_by_ωB97M-V_kJ_per_mol": 105.0, "log10_of_the_rate_per_second_with_1_mol_per_L_of_etchant_with_its_parts_together": {"ωB97M-V": -2.7, "PBE0-D3(BJ)": -0.2, "r²SCAN-D4": 3.2, "LC-ωPBE-D3(BJ)": -5.3, "ωB97M-V in C-PCM": -2.7}}], "another_path": {"mechanism": "oxidation in several steps", "points": ["the reactants' complex", {"point": "saddle 3", "what": "Between the two ends of its descents, Sb3–O5 forms, O4–O5 breaks and H20 moves from O7 to O4.", "unstable_mode_per_cm": "573i", "that_mode_mostly_changes": ["O4–O5", "Sb3–O5", "O4–H20"], "free_energy_at_25_C_kJ_per_mol": {"ωB97M-V": 99.6, "PBE0-D3(BJ)": 73.7, "r²SCAN-D4": 43.5, "LC-ωPBE-D3(BJ)": 113.7, "ωB97M-V in C-PCM": 98.4}, "energy_without_thermal_terms_by_ωB97M-V_kJ_per_mol": 52.0, "centre": "Si2", "centre's_charge": 0.87, "centre's_neighbours": [{"atoms": "Si2–Sb3", "group": "SbH₂(O), which leaves", "length_ang": 2.6, "bond_order": 0.94, "charge": 0.35}, {"atoms": "Si2–O1", "group": "OH", "length_ang": 1.664, "bond_order": 0.74, "charge": -0.89, "hydrogen_bonds_accepted": 1, "angle_from_the_leaving_atom": 109}, {"atoms": "Si2–H11", "group": "H", "length_ang": 1.484, "bond_order": 0.92, "charge": -0.16, "angle_from_the_leaving_atom": 109}, {"atoms": "Si2–H12", "group": "H", "length_ang": 1.481, "bond_order": 0.92, "charge": -0.15, "angle_from_the_leaving_atom": 112}], "other_changing_bonds": [{"atoms": "Sb3–O5", "length_ang": 2.513, "bond_order": 0.29}, {"atoms": "O4–O5", "length_ang": 1.713, "bond_order": 0.74}, {"atoms": "O4–H20", "length_ang": 1.431, "bond_order": 0.24}, {"atoms": "O7–H20", "length_ang": 1.064, "bond_order": 0.59}]}, {"point": "intermediate 2", "what": "an intermediate with the bond whole, after the oxidant has split", "molecules": "SbSiH₆O₂⁺ + Cl⁻ + 4 H₂O", "free_energy_at_25_C_kJ_per_mol": {"ωB97M-V": -257.8, "PBE0-D3(BJ)": -251.1, "r²SCAN-D4": -255.4, "LC-ωPBE-D3(BJ)": -266.4, "ωB97M-V in C-PCM": -243.1}, "energy_without_thermal_terms_by_ωB97M-V_kJ_per_mol": -317.1, "centre": "Si2", "centre's_charge": 0.99, "centre's_neighbours": [{"atoms": "Si2–Sb3", "group": "SbH₂(O), which leaves", "length_ang": 2.649, "bond_order": 0.77, "charge": 1.18}, {"atoms": "Si2–O1", "group": "OH", "length_ang": 1.619, "bond_order": 0.85, "charge": -0.9, "hydrogen_bonds_accepted": 1, "angle_from_the_leaving_atom": 108}, {"atoms": "Si2–H11", "group": "H", "length_ang": 1.472, "bond_order": 0.91, "charge": -0.13, "angle_from_the_leaving_atom": 105}, {"atoms": "Si2–H12", "group": "H", "length_ang": 1.475, "bond_order": 0.91, "charge": -0.14, "angle_from_the_leaving_atom": 101}]}, {"point": "held point 1", "what": "No lower saddle was found for this part, in which Sb3–O9 forms. In its place this is the structure relaxed with Sb3–O9 held apart, from which DFT falls to the bonded side when it's let go.", "force_left_on_that_bond_eV_per_ang": 0.03, "free_energy_at_25_C_kJ_per_mol": {"ωB97M-V": -254.2, "PBE0-D3(BJ)": -243.0, "r²SCAN-D4": -243.5, "LC-ωPBE-D3(BJ)": -265.7, "ωB97M-V in C-PCM": -242.1}, "energy_without_thermal_terms_by_ωB97M-V_kJ_per_mol": -300.9, "centre": "Si2", "centre's_charge": 0.97, "centre's_neighbours": [{"atoms": "Si2–Sb3", "group": "SbH₂(O), which leaves", "length_ang": 2.618, "bond_order": 0.79, "charge": 1.16}, {"atoms": "Si2–O1", "group": "OH", "length_ang": 1.629, "bond_order": 0.8, "charge": -0.92, "hydrogen_bonds_accepted": 0, "angle_from_the_leaving_atom": 108}, {"atoms": "Si2–H11", "group": "H", "length_ang": 1.467, "bond_order": 0.93, "charge": -0.13, "angle_from_the_leaving_atom": 107}, {"atoms": "Si2–H12", "group": "H", "length_ang": 1.473, "bond_order": 0.9, "charge": -0.15, "angle_from_the_leaving_atom": 102}], "other_changing_bonds": [{"atoms": "Sb3–O9", "length_ang": 3.649, "bond_order": 0}]}, {"point": "intermediate 3", "what": "an intermediate with the bond whole, after the oxidant has split", "molecules": "SbSiH₈O₃⁺ + Cl⁻ + 3 H₂O", "free_energy_at_25_C_kJ_per_mol": {"ωB97M-V": -275.9, "PBE0-D3(BJ)": -263.9, "r²SCAN-D4": -268.8, "LC-ωPBE-D3(BJ)": -288.7, "ωB97M-V in C-PCM": -264.9}, "energy_without_thermal_terms_by_ωB97M-V_kJ_per_mol": -327.0, "centre": "Si2", "centre's_charge": 0.97, "centre's_neighbours": [{"atoms": "Si2–Sb3", "group": "SbH₂(O)(O), which leaves", "length_ang": 2.612, "bond_order": 0.8, "charge": 1.19}, {"atoms": "Si2–O1", "group": "OH", "length_ang": 1.623, "bond_order": 0.83, "charge": -0.92, "hydrogen_bonds_accepted": 0, "angle_from_the_leaving_atom": 111}, {"atoms": "Si2–H11", "group": "H", "length_ang": 1.472, "bond_order": 0.91, "charge": -0.15, "angle_from_the_leaving_atom": 105}, {"atoms": "Si2–H12", "group": "H", "length_ang": 1.476, "bond_order": 0.91, "charge": -0.14, "angle_from_the_leaving_atom": 101}]}, {"point": "saddle 4", "what": "Between the two ends of its descents, Si2–O8 forms, Si2–Sb3 breaks, H16 moves from O8 to O5 and H23 moves from O5 to O9.", "unstable_mode_per_cm": "83i", "that_mode_mostly_changes": ["Si2–Sb3", "Si2–O8"], "free_energy_at_25_C_kJ_per_mol": {"ωB97M-V": -256.3, "PBE0-D3(BJ)": -241.8, "r²SCAN-D4": -248.7, "LC-ωPBE-D3(BJ)": -261.1, "ωB97M-V in C-PCM": -250.7}, "energy_without_thermal_terms_by_ωB97M-V_kJ_per_mol": -316.2, "centre": "Si2", "centre's_charge": 1.11, "centre's_neighbours": [{"atoms": "Si2–Sb3", "group": "SbH₂(O)(O), which leaves", "length_ang": 2.817, "bond_order": 0.57, "charge": 1.02}, {"atoms": "Si2–O1", "group": "OH", "length_ang": 1.679, "bond_order": 0.7, "charge": -0.94, "hydrogen_bonds_accepted": 0, "angle_from_the_leaving_atom": 87}, {"atoms": "Si2–O8", "group": "OH₂", "length_ang": 1.941, "bond_order": 0.4, "charge": -0.71, "hydrogen_bonds_accepted": 0, "angle_from_the_leaving_atom": 81}, {"atoms": "Si2–H11", "group": "H", "length_ang": 1.471, "bond_order": 0.91, "charge": -0.16, "angle_from_the_leaving_atom": 112}, {"atoms": "Si2–H12", "group": "H", "length_ang": 1.474, "bond_order": 0.89, "charge": -0.17, "angle_from_the_leaving_atom": 118}]}, "the products' complex"], "barrier_at_25_C_kJ_per_mol": {"ωB97M-V": 99.6, "PBE0-D3(BJ)": 73.7, "r²SCAN-D4": 43.5, "LC-ωPBE-D3(BJ)": 113.7, "ωB97M-V in C-PCM": 98.4}}, "net_reaction": {"about": "That bond's reaction with the neutral reagent, between separate molecules in the continuum with no explicit water, each at 1 mol/L but for water, which is pure. The path's own products may differ from these, as by taking up water. Against eight measured equilibria, ωB97M-V's net reactions are 28 kJ/mol (109%) too favourable for the four in which HF replaces a borate's OH, and 6 (47%) off on average for the rest.", "smiles": "OO + O[SiH2][SbH2] >> O + O[SiH2][O][SbH2]", "free_energy_at_25_C_kJ_per_mol": {"ωB97M-V": -424.4, "PBE0-D3(BJ)": -401.0, "r²SCAN-D4": -414.3, "LC-ωPBE-D3(BJ)": -417.1, "CCSD(T)": -432.7, "ωB97M-V in C-PCM": -415.2}, "energy_without_thermal_terms_by_ωB97M-V_kJ_per_mol": -439.3}, "other_saddles_or_held_points": {"about": "These are the structures' own B3LYP-D4 energies, with no thermal terms, above the reactants' complex. None is on the paths above.", "list": [{"between": ["intermediate 2", "an intermediate with the bond whole, after the oxidant has split"], "is_a_saddle": true, "energy_kJ_per_mol": -191.3, "changing_bonds_ang": ["O–H 1.03", "O–H 1.53", "O–H 3.75"]}, {"between": ["the reactants' complex", "an adduct"], "is_a_saddle": true, "energy_kJ_per_mol": 49.6, "changing_bonds_ang": ["O–H 1.23", "Si–O 2.24", "O–H 1.19"]}]}, "starts_in_the_search": 12883, "series": ["SiH₂(OH) bound to a dopant, in which what changes is the group that leaves", "SiH₂(OH)–SbH₂ with each etchant"], "structures_ang": {"the separate cluster": ["O -0.702 0.194 1.533", "Si -0.836 0.371 -0.122", "Sb 1.322 -0.188 -1.454", "H -0.374 -0.653 1.872", "H -1.944 -0.478 -0.640", "H -1.207 1.795 -0.306", "H 2.279 0.631 -0.284", "H 1.463 -1.673 -0.599"], "the reactants' complex": ["O -0.200 -0.318 1.673", "Si -0.252 -1.989 1.805", "Sb -0.320 -3.050 -0.566", "O -0.665 3.392 0.121", "O 0.558 2.987 -0.522", "Cl -0.263 1.077 -2.839", "O 2.209 -0.270 -1.485", "O -1.758 0.889 -0.091", "O 1.784 1.001 0.673", "H -0.868 0.100 1.056", "H -1.416 -2.372 2.647", "H 0.995 -2.363 2.515", "H -1.987 -2.659 -0.713", "H -0.691 -4.581 0.123", "H 1.322 1.824 0.304", "H 0.270 2.541 -1.369", "H -1.157 2.535 0.226", "H 2.036 -1.220 -1.372", "H 2.022 0.443 -0.173", "H 1.440 0.066 -2.011", "H -1.408 0.783 -1.009", "H 1.059 0.467 1.151", "H -2.711 0.717 -0.142"], "saddle 1": ["O 0.333 -0.293 -1.420", "Si 1.604 0.441 -0.412", "Sb 2.162 -0.614 1.922", "O -0.585 2.347 -0.263", "O 0.166 1.354 0.482", "Cl -2.592 0.281 -1.382", "O -2.857 -0.897 1.499", "O -1.178 0.842 2.421", "O 0.819 -2.023 -3.219", "H 0.561 -0.987 -2.148", "H 2.073 1.767 -0.886", "H 2.598 -0.442 -1.146", "H 3.826 -0.322 1.604", "H 2.030 0.831 2.842", "H -1.334 1.811 -0.636", "H 1.533 -2.628 -2.959", "H -0.663 -0.132 -1.374", "H -3.765 -0.790 1.825", "H -2.881 -0.591 0.560", "H -1.857 0.136 2.141", "H -0.503 1.072 1.480", "H -0.619 0.447 3.112", "H 1.127 -1.611 -4.043"], "intermediate 1": ["O 1.764 2.011 0.734", "Si -0.235 1.133 1.185", "Sb -0.940 1.988 -1.177", "O -1.669 0.214 1.692", "O -2.852 1.047 1.701", "Cl 2.275 -2.566 -0.513", "O -0.424 -1.938 -1.467", "O 3.112 0.427 -0.945", "O -2.088 -2.076 0.360", "H 1.771 2.911 0.372", "H 0.619 -0.059 1.367", "H -0.225 2.170 2.238", "H 0.104 0.853 -1.943", "H -2.267 0.898 -1.280", "H -1.978 -1.256 0.915", "H -3.258 0.851 0.834", "H 0.519 -2.159 -1.117", "H -0.405 -0.999 -1.745", "H 4.070 0.461 -0.799", "H 2.867 -0.520 -0.799", "H 2.290 1.451 0.094", "H -1.135 -2.015 -0.657", "H -1.915 -2.827 0.951"], "saddle 2": ["O 1.146 -0.211 2.469", "Si 0.593 1.048 1.039", "Sb -1.943 0.544 1.826", "O 0.634 2.695 -1.226", "O -0.357 1.909 -0.088", "Cl 0.724 -3.172 -1.072", "O 0.209 1.043 -2.999", "O 0.656 -2.686 1.972", "O -1.090 -0.868 -1.979", "H 0.880 -0.013 3.383", "H 1.327 2.110 1.760", "H 1.392 0.184 0.145", "H -1.892 -0.966 1.004", "H -2.851 1.255 0.559", "H 0.090 3.492 -1.359", "H 0.411 1.802 -2.244", "H 0.944 -1.202 2.298", "H -0.308 0.246 -2.561", "H 1.061 0.701 -3.324", "H -0.245 -2.907 2.254", "H 0.662 -2.838 0.988", "H -0.496 -1.606 -1.669", "H -1.548 -0.561 -1.177"], "the products' complex": ["O -0.630 -0.016 1.991", "Si 0.204 -1.433 1.993", "Sb -1.547 0.689 -1.580", "O -1.101 2.885 -0.548", "O 0.964 -1.733 0.559", "Cl -2.683 -1.421 -2.646", "O 2.378 0.459 -0.383", "O -0.298 -3.103 -1.348", "O 0.848 2.107 1.110", "H -1.025 -2.623 -1.800", "H 1.287 -1.390 3.002", "H -0.792 -2.486 2.285", "H -2.473 1.658 -2.653", "H -2.806 0.688 -0.418", "H 0.473 -2.201 -0.175", "H -0.762 3.500 -1.219", "H 1.342 2.682 1.714", "H 1.521 1.597 0.583", "H 3.310 0.360 -0.136", "H -0.129 0.806 1.762", "H 0.311 -3.361 -2.058", "H -0.341 2.721 0.075", "H 1.948 -0.384 -0.106"], "saddle 3": ["O 1.106 0.696 1.958", "Si 0.177 -0.467 2.701", "Sb -0.723 -2.093 0.883", "O -0.622 -0.133 -2.829", "O -0.865 -1.025 -1.386", "Cl -0.391 2.863 0.360", "O 1.102 1.344 -1.797", "O -2.621 0.812 -0.495", "O 2.551 -0.122 -0.267", "H 0.625 1.420 1.475", "H -0.976 0.148 3.405", "H 1.069 -1.153 3.665", "H -1.429 -3.254 1.933", "H 0.736 -2.947 0.655", "H 2.337 -1.061 -0.393", "H -1.573 -0.391 -1.059", "H -0.203 -0.844 -3.343", "H 1.713 0.733 -1.235", "H 0.601 1.904 -1.129", "H 0.388 0.720 -2.280", "H -1.997 1.520 -0.212", "H 2.141 0.117 0.598", "H -3.144 1.213 -1.207"], "intermediate 2": ["O -0.970 -1.687 0.849", "Si -1.598 -0.724 1.988", "Sb -0.149 1.490 2.097", "O 0.807 1.801 -1.668", "O 1.423 1.348 0.904", "Cl -2.172 1.562 -0.731", "O 1.314 -0.880 -2.248", "O 1.900 -1.348 0.378", "O -1.354 -1.278 -1.665", "H -1.145 -1.551 -0.151", "H -2.985 -0.270 1.797", "H -1.329 -1.308 3.316", "H -0.791 3.007 1.788", "H 0.715 1.657 3.533", "H 1.203 1.570 -0.050", "H 1.016 -1.693 0.610", "H -0.168 1.785 -1.525", "H 1.019 0.906 -2.017", "H 1.885 -1.312 -2.901", "H 1.657 -1.138 -1.354", "H 1.838 -0.397 0.632", "H -1.683 -0.352 -1.574", "H -0.434 -1.183 -2.009"], "held point 1": ["O 2.075 -1.233 -0.642", "Si 1.123 -0.647 -1.826", "Sb -0.069 1.496 -0.907", "O -1.294 -0.795 2.273", "O 1.356 -0.925 1.867", "Cl -0.640 0.987 -3.954", "O -2.849 -0.884 0.028", "O -2.031 1.395 -1.269", "O 2.788 1.460 1.363", "H -3.791 -0.823 0.245", "H 1.978 -0.231 -2.943", "H -0.023 -1.513 -2.154", "H 0.397 3.009 -1.461", "H -0.262 1.666 0.755", "H -1.868 -0.848 1.466", "H 0.371 -0.900 2.018", "H 1.714 -1.549 2.516", "H -1.602 -1.510 2.850", "H 1.782 -1.224 0.318", "H -2.093 1.264 -2.242", "H -2.642 -0.055 -0.467", "H 2.276 0.652 1.582", "H 3.305 1.208 0.583"], "intermediate 3": ["O 1.205 -2.167 0.468", "Si 0.140 -1.324 1.357", "Sb 0.663 1.233 1.240", "O 2.205 0.477 -2.150", "O 2.506 1.397 0.455", "Cl -0.947 0.125 -2.014", "O -3.140 0.880 0.145", "O -1.614 1.080 2.349", "O 0.541 -2.614 -2.043", "H 1.014 -2.349 -0.502", "H -1.265 -1.450 0.933", "H 0.366 -1.597 2.790", "H -0.163 2.316 0.269", "H 1.047 1.994 2.681", "H 2.489 1.065 -0.476", "H -1.806 1.880 2.862", "H 1.224 0.387 -2.153", "H 2.528 -0.433 -2.237", "H -2.477 0.659 -0.550", "H -3.548 1.707 -0.155", "H -2.261 1.073 1.590", "H 0.007 -1.798 -2.196", "H 1.286 -2.544 -2.662"], "saddle 4": ["O -0.442 0.028 2.485", "Si 0.567 -0.742 1.386", "Sb -0.175 1.264 -0.447", "O -3.062 -0.318 1.713", "O 3.302 0.523 -0.955", "Cl -0.346 -2.456 -2.114", "O -2.216 -0.290 -0.940", "O 1.626 -1.316 -0.137", "O 1.473 2.509 -0.428", "H -2.891 -0.395 0.748", "H 1.849 -0.453 2.047", "H -0.087 -2.057 1.260", "H -0.125 1.218 -2.130", "H -1.366 2.421 -0.129", "H -1.411 -0.088 2.318", "H 2.303 -0.665 -0.524", "H -2.800 0.087 -1.619", "H 3.513 0.508 -1.902", "H -1.764 -1.063 -1.372", "H -3.439 -1.173 1.972", "H 1.079 -1.711 -0.884", "H 1.654 2.828 0.472", "H 2.755 1.340 -0.819"]}, "run_times": ["search by a learned potential (OrbMol-v2) plus a model of solvation, 4 runs (15 to 23 atoms): 177 to 1,385 s each on 16 vCPUs (AMD EPYC, Intel Xeon).", "convergence of saddles, with the descents to their ends, by B3LYP-D4 in C-PCM water, in PySCF, 8 runs (23 atoms): 353 to 1,397 s each on 8 vCPUs (AMD EPYC, Intel Xeon).", "relaxation of the lowest candidates by B3LYP-D4 in C-PCM water, in PySCF, 6 runs (23 atoms): 132 to 467 s each on 8 vCPUs (AMD EPYC).", "search by a learned potential (OrbMol-v2) plus a model of solvation, 2 runs (23 atoms): 325 to 531 s each on 32 vCPUs (AMD EPYC, Intel Xeon).", "vibrations by B3LYP-D4 in C-PCM water, in PySCF, 10 runs (23 atoms): 453 to 1,116 s each on 16 vCPUs (AMD EPYC, Intel Xeon).", "def2-TZVPD single points in PySCF, in four functionals in SMD water, and in ωB97M-V also in C-PCM and a vacuum, 19 runs (3 to 23 atoms): 18 to 766 s each on 4 vCPUs (AMD EPYC, Intel Xeon).", "search by a learned potential (OrbMol-v2) plus a model of solvation, 4 runs (3 to 9 atoms): 10 to 190 s each on 4 vCPUs (AMD EPYC).", "relaxation of the lowest candidates by B3LYP-D4 in C-PCM water, in PySCF, 6 runs (3 to 15 atoms): 17 to 277 s each on 4 vCPUs (AMD EPYC, Intel Xeon).", "vibrations by B3LYP-D4 in C-PCM water, in PySCF, 6 runs (3 to 15 atoms): 7 to 371 s each on 4 vCPUs (AMD EPYC, Intel Xeon)."]}